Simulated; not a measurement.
{"formula": "P11I3", "space_group": "Cm", "property": "orbital make-up of the electronic states", "method": {"name": "r²SCAN+rVV10, with Löwdin's projections of the states", "program": "our DFT code", "known_error": "In our tests on 61 crystals, our DFT code and VASP agreed within 0.05 eV on a centre and 1 point on a share nine times in ten, but another choice of orbitals often changes a share by 10 to 60% of itself, and typically moves a centre by 0.1 eV, or by 0.3 for an early metal's d and 0.7 for a metal's p."}, "notes": ["Our DFT code projects the states on free atoms' orbitals, made orthogonal by Löwdin's method, and our own script averages over energy, so counts and shares are approximate.", "A shell's centre is the mean energy of the middle 80% of its filled states, over all its element's atoms, and its marks are the means around their 10% and 90% points. Its count includes its share of the bonds, so a formally empty shell has one too.", "Energies are from the valence-band top, and states are counted down to −17 eV. A shell may have gaps between its marks, so its centre is a mean and needn't be a level. Weight in a distant band can pull a mark far out, and the centre too.", "The shares of the highest filled and the lowest empty state are means over any states that are degenerate with them. Those within 0.3 eV can differ, since a flatter band nearby can outweigh that state.", "The rest of the states lies in shells that aren't named, such as most elements' outer s, or in no orbital, as between the atoms.", "These states are calculated without spin–orbit coupling, which would split I 5p."], "caution": "The crystal's structure or ground state is in some doubt; see the notes after the results.", "values": {"filled_shells": {"P 3p": {"electrons_per_atom": 3.3, "centre_eV": null, "lower_mark_eV": null, "upper_mark_eV": -1.0}, "I 5p": {"electrons_per_atom": 5.0, "centre_eV": -2.51, "lower_mark_eV": -5.3, "upper_mark_eV": -0.9}}, "shares_within_0.3_eV_of_the_valence_band_top_percent": {"P 3p": 77, "I 5p": 8, "the rest": 15}, "shares_within_0.3_eV_of_the_conduction_band_bottom_percent": {"P 3p": 57, "I 5p": 19, "the rest": 24}, "shares_of_the_highest_filled_state_percent": {"P 3p": 78, "I 5p": 9, "the rest": 13}, "shares_of_the_lowest_empty_state_percent": {"P 3p": 58, "I 5p": 17, "the rest": 25}}, "structure": {"cell": {"a": 13.179, "b": 7.301, "c": 8.317, "beta": 113.91}, "sites": [["P", "2a", 0, 0, 0], ["P", "2a", 0.228, 0, 0.4739], ["P", "2a", 0.5283, 0, 0.4798], ["P", "4b", -0.0027, 0.2528, 0.318], ["P", "4b", 0.0798, 0.2617, 0.1281], ["P", "4b", 0.2531, 0.2379, 0.3295], ["P", "4b", 0.3288, 0.1572, 0.146], ["I", "2a", 0.0535, 0, 0.7477], ["I", "2a", 0.3897, 0, 0.7601], ["I", "2a", 0.7188, 0, 0.7067]], "relaxed_in": "r²SCAN+rVV10", "starting_structure": "a calculated one from the Open Quantum Materials Database"}, "ground_state": {"method": "r²SCAN+rVV10", "program": "our DFT code", "energy_above_hull_meV_per_atom": 62, "magnetic_order": "none"}, "notes_on_the_results": {"notes": ["Part of P 3p lies far down, among the s bands, which pull its lower mark down to −10.5 eV, and can pull its centre too, which comes out at −4.18 eV, so neither is given as a value.", "The remaining notes are on the crystal's structure and ground state.", "At its size, the gap in r²SCAN+rVV10 is typically 20 to 40% too narrow, by our tests, and can be under half the real one."]}, "run_times": {"this_property": ["Our DFT code, r²SCAN+rVV10 single point with density of states (14 atoms, 4×4×4 k-mesh, 648-point k-mesh for the density of states): 86 s on 16 vCPUs (Intel Xeon)."]}}